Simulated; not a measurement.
{"molecule": "CoCl(CO)2", "what": "The cross section and rate for the ionisation of dicarbonylchlorocobalt by electrons, with its polarisability, in the gas", "formula": "C2ClCoO2", "ligands": {"CO": "carbonyl"}, "about": "Each species is calculated as one molecule in vacuum, in its lowest form found. Molecules are chosen to fill series, and some have never been made.", "series": ["The ions of MCl(CO)2, in the gas", "The ions of Co(CO)2X, in the gas", "The ions of CoCl(CO)ₙ, in the gas"], "method": {"structure": "The lowest form found of the neutral, a triplet, from starts that the learned potential OrbMol-v2 proposed. It was relaxed in ωB97X-D3(BJ), in PySCF.", "cross_section": "The binary-encounter-Bethe (BEB) model of Kim and Rudd (Phys. Rev. A 50, 3954), a formula with no fitted constant, on the binding and kinetic energies of Hartree–Fock orbitals from PySCF 2.15.1. Those are in def2-TZVP. The level with the largest share (52%) of the orbital that ωB97X-D3(BJ)'s ion lacks is moved to ωB97M-V's vertical ionisation energy, as is any that lies above that, and the others keep Hartree–Fock's energies, which are often too deep. The rates depend strongly on those levels, so they're rougher than the peak. It's the total over all the ions that a collision gives, but leaves out excitation followed by autoionisation. Orbitals of like energies are listed together. Atoms beyond Ne have that basis uncontracted, and SBKJC core potentials, after Huo and Kim (Chem. Phys. Lett. 319, 576). Ionisation from those cores is left out.", "on_G₀W₀'s_levels": "The same sum, on ωB97X-D3(BJ)'s orbitals in that basis, with their binding energies from PySCF's G₀W₀ (density-fitted, by analytic continuation), and with no level moved. Each estimates a band of the photoelectron spectrum, without spin–orbit coupling, though beyond about 20 eV a real band often breaks up into satellites. Levels that DFT puts deeper than 40 eV only keep DFT's energies, and are marked so. A level's make-up is Löwdin's, in the free atoms' orbitals. Each spin has levels of its own, which only roughly stand for the ion's multiplets.", "dipole_and_polarisability": "ωB97M-V without its VV10 term, in PySCF, with all electrons in x2c-TZVPPall and diffuse functions. The polarisability is the electronic part alone, from the dipole in small static fields."}, "checks_against_measurements": ["On 1 measured peak cross section of a transition metal's compound, BEB on Hartree–Fock's levels is off by 0.30 Å² (2.0%), but that is too few to judge. BEB on G₀W₀'s levels is off by 9.7%.", "The rates, and the cross sections away from the peak, aren't checked.", "On 23 measured first photoelectron bands of transition metals' compounds (mostly closed shells), G₀W₀ is off by a mean of 0.25 eV (2.6%) and at most 0.7 eV, which passes the limit of 5% that was set beforehand. Their deeper levels aren't checked.", "On 16 measured polarisabilities (of hydrides, halides, three metallocenes and OsO4), ωB97M-V is off by a mean of 0.31 Å³ (3.6%), which passes the limit of 6% that was set beforehand, as do its trends. It had no case like this one, so this counts as unchecked."], "vertical_ionisation_energy_eV": {"ωB97M-V": 8.96, "PBE0-D3(BJ)": 9.02, "r²SCAN-D4": 9.21, "B2GP-PLYP-D3(BJ)": 9.44, "CCSD(T)": 9.03}, "Hartree–Fock_orbitals_[binding_eV,kinetic_eV,electrons]": [[7.8, 64.9, 1, "moved to the ionisation energy"], [11.1, 39.5, 1], [11.3, 28.3, 1], [11.3, 33.8, 1], [11.4, 22.5, 1], [12.1, 35.1, 1], [12.7, 28.2, 1], [14.5, 196.7, 1], [14.7, 180.8, 1, "moved to the ionisation energy"], [15.2, 99.3, 1], [17.2, 104.4, 1], [17.3, 147.0, 2], [17.7, 52.3, 2], [17.7, 108.9, 1], [18.3, 56.0, 2], [18.3, 117.9, 2], [19.0, 55.0, 2], [19.3, 177.0, 1], [19.4, 47.6, 1], [20.0, 126.7, 1], [21.0, 147.4, 1], [22.7, 86.3, 1], [22.8, 72.5, 2], [23.1, 65.4, 1], [27.7, 15.1, 1], [27.9, 17.0, 1], [42.0, 78.3, 4], [77.6, 113.5, 3], [85.6, 115.3, 1], [87.4, 116.5, 2], [121.5, 60.0, 1], [129.2, 60.9, 1], [310.1, 436.1, 4], [562.9, 794.4, 4]], "BEB_cross_section_Å²": {"10 eV": 0.0774, "12 eV": 0.383, "15 eV": 1.42, "20 eV": 3.18, "30 eV": 6.43, "50 eV": 9.58, "70 eV": 10.6, "100 eV": 10.8, "200 eV": 9.38, "500 eV": 6.0, "1000 eV": 3.79}, "its_peak": {"eV": 92, "Å²": 10.9}, "BEB_rate_coefficient_for_Maxwellian_electrons_m³_per_s": {"kT = 2 eV": {"value": 2.3e-16, "with_the_methods'_highest_and_lowest_ionisation_energies": [2.1e-16, 2.3e-16]}, "kT = 3 eV": {"value": 1.9e-15, "with_the_methods'_highest_and_lowest_ionisation_energies": [1.7e-15, 1.9e-15]}, "kT = 5 eV": {"value": 1.2e-14, "with_the_methods'_highest_and_lowest_ionisation_energies": [1.2e-14, 1.2e-14]}, "kT = 10 eV": {"value": 6.6e-14, "with_the_methods'_highest_and_lowest_ionisation_energies": [6.4e-14, 6.6e-14]}}, "on_G₀W₀'s_levels": {"G₀W₀_levels_[binding_eV,kinetic_eV,electrons,make-up]": [[9.0, 119.5, 1, "52% Co 3d, 23% Cl 3p"], [9.1, 100.9, 1, "54% Cl 3p, 38% Co 3d"], [9.4, 190.7, 1, "93% Co 3d"], [9.5, 87.1, 1, "67% Cl 3p, 22% Co 3d"], [10.0, 57.1, 1, "82% Cl 3p"], [10.1, 87.5, 1, "52% Cl 3p, 30% Co 3d"], [10.5, 25.3, 1, "94% Cl 3p"], [10.6, 109.2, 1, "53% Co 3d, 44% Cl 3p"], [10.9, 202.8, 1, "95% Co 3d"], [11.4, 112.2, 1, "41% Co 3d, 32% Cl 3p"], [11.4, 176.1, 2, "82% Co 3d"], [11.7, 66.0, 1, "67% Cl 3p, 27% Co 3d"], [12.2, 141.2, 1, "64% Co 3d, 29% Cl 3p"], [15.8, 56.6, 1, "40% C 2s, 28% C 2p"], [16.2, 89.8, 1, "31% Co 3d, 23% C 2s"], [17.2, 55.2, 8, "60% O 2p, 28% C 2p"], [17.3, 55.0, 2, "55% O 2p, 30% C 2p"], [20.2, 69.6, 4, "51% O 2p, 21% C 2s"], [23.2, 15.7, 2, "93% Cl 3s"], [36.3, 79.6, 4, "57% O 2s"], [67.8, 113.6, 3, "99% Co 3p", "DFT's"], [70.9, 114.9, 3, "99% Co 3p", "DFT's"], [106.0, 59.9, 1, "98% Co 3s", "DFT's"], [108.9, 60.3, 1, "98% Co 3s", "DFT's"], [283.9, 435.4, 4, "99% C 1s", "DFT's"], [526.5, 793.7, 4, "100% O 1s", "DFT's"]], "BEB_cross_section_Å²": {"10 eV": 0.0925, "12 eV": 0.684, "15 eV": 1.86, "20 eV": 3.91, "30 eV": 7.63, "50 eV": 11.2, "70 eV": 12.4, "100 eV": 12.8, "200 eV": 11.2, "500 eV": 7.19, "1000 eV": 4.54}, "its_peak": {"eV": 94, "Å²": 12.8}, "BEB_rate_coefficient_for_Maxwellian_electrons_m³_per_s": {"kT = 2 eV": 3.3e-16, "kT = 3 eV": 2.5e-15, "kT = 5 eV": 1.5e-14, "kT = 10 eV": 7.9e-14}, "agreement": "Its first level, at 8.98 eV, is within 1% of ωB97M-V's vertical ionisation energy. Its peak is 18% above that on Hartree–Fock's levels, and its rate at kT = 3 eV is 33% above theirs."}, "in_ωB97M-V": {"dipole_moment_D": 4.38, "mean_polarisability_Å³": 10.8}, "atoms_in_ωB97X-D3(BJ)_Å": "Co 0.000 0.000 0.000; Cl 0.539 -2.078 0.024; C -1.698 0.808 0.234; O -2.720 1.266 0.376; C 1.101 1.520 -0.268; O 1.778 2.409 -0.432", "run_times": ["ωB97X-D3(BJ) relaxations of a neutral species, with its vibrations, and its single points in four functionals and with spin–orbit coupling, and its ions at that structure, its Hartree–Fock orbitals and its dipole in small fields, in PySCF (6 atoms): 3,377 s on 4 vCPUs (AMD EPYC).", "ωB97X-D3(BJ) single points of a neutral and its cation, with the neutral's Hartree–Fock orbitals and G0W0 levels, in PySCF (6 atoms): 121 s on 4 vCPUs (AMD EPYC)."]}